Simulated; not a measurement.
{"formula": "Sr2Pt3AgIn4", "space_group": "P-4m2", "property": "optical response and colour of a metal", "method": {"name": "r²SCAN", "program": "dft", "known_error": "In our tests on 21 metals, its reflectance near 633 nm missed the measured one by 4 percentage points in the median, but by 19 to 28 in copper, TiN and AuAl₂, and in an earlier test by 38 in VN."}, "notes": ["The spectrum is that of independent particles, without local fields or spin–orbit coupling. The free electrons' damping isn't calculated, but taken as 0.1 eV. The transitions between bands are smeared by 0.1 eV, and their lifetimes, which would smooth peaks and dips, are left out.", "A reflectance is a flat surface's at normal incidence, and the colour is that of its mirror reflection in daylight. They and ε are means over polarisations. The film is free-standing and has that mean ε, and the sunlight is AM1.5G. The sphere is far smaller than the wavelength, and a value for a range is a mean over photon energy.", "The lowest plasmon is taken as the first energy at which ε₁ rises through zero with an ε₂ under 2, or under 5 if that zero is sharp. The strongest peak of energy loss can lie far higher. Over 8 eV ε₁ often grazes zero, so the plasmon can be many eV wide, and another zero could have counted. Its energy hasn't been tested against measurement."], "values": {"unscreened_plasma_energy_of_free_electrons_eV": 4.56, "least_unscreened_plasma_energy_over_polarisations_eV": 3.6, "polarisation_of_plasmon_and_onset": "across c", "lowest_plasmon_eV": 10.41, "interband_onset_eV": null, "reflectance_percent": {"450 nm": 53, "550 nm": 65, "633 nm": 65, "650 nm": 65}, "permittivity_at_633_nm": {"ε1": -9.3, "ε2": 13}, "interband_ε2": {"0.5 eV": 82, "0.75 eV": 59, "1 eV": 33, "1.25 eV": 25, "1.5 eV": 16, "2 eV": 13, "3 eV": 6.3, "5 eV": 5.0}, "plasmonic_quality_−ε1/ε2_at_633_nm": 0.7, "colour_CIELAB": {"L*": 84, "a*": -5, "b*": 9, "C*": 10}, "sunlight_absorbed_by_an_opaque_piece_percent": 32, "daylight_through_a_10_nm_film_percent": 34, "width_of_hyperbolic_range_eV": 0.0, "absorption_of_a_small_sphere_in_water_um2_per_um3": {"400 to 700 nm": 30, "700 to 1350 nm": 5.2}, "mean_interband_ε2_from_800_to_2500_nm": 41}, "structure": {"cell": {"a": 4.718, "c": 10.708}, "sites": [["Sr", "2g", 0, 0.5, 0.244], ["Pt", "1a", 0, 0, 0], ["Pt", "2g", 0, 0.5, 0.628], ["Ag", "1b", 0.5, 0.5, 0], ["In", "1c", 0.5, 0.5, 0.5], ["In", "1d", 0, 0, 0.5], ["In", "2g", 0, 0.5, 0.8743]], "relaxed_in": "r²SCAN", "starting_structure": "a calculated one from the Alexandria database"}, "ground_state": {"method": "r²SCAN", "program": "dft", "energy_above_hull_meV_per_atom": 40, "magnetic_order": "none"}, "notes_on_the_results": {"notes": ["The free electrons' plasma energy is 4.56 eV (5.0 across c and 3.6 along c). The plasmon is given for light polarised across c, where the crystal conducts best. That polarisation's ε₁ first rises through zero at 4.13 eV, but with an ε₂ of 5.0 that is too damped to count as a plasmon. The lowest zero that is sharp, or has little loss, is the plasmon at 10.41 eV.", "For light polarised across c, the ε₂ of the transitions between bands is already over 1 at 0.3 eV, the lowest energy that is looked at, so no onset is given. A clear window, in which it stays under 1 just above the plasmon, is looked for only where the plasmon lies under 5 eV.", "At 633 nm, depending on the polarisation, it reflects 61% across c and 71% along c, a contrast of 10 points.", "Between 0.5 and 5 eV, a small sphere of it in water absorbs with its most prominent peak at 3.72 eV, where its cross-section for each volume is 70 μm² per μm³ and ε is −1.6 + 4.9i for the polarisation that absorbs most. The sphere's plasmon needs ε₁ near −3.5 and a small ε₂.", "From 7.31 eV to 7.77 eV, ε₁ is negative for one polarisation and positive for another, and that is the widest of several such stretches. But to count as hyperbolic it has to be larger in size than ε₂ in both, and no such range is 0.05 eV wide. Within that stretch it comes nearest at 7.52 eV, where ε is −0.40 + 3.4i across c and 0.02 + 3.0i along c."]}, "run_times": {"this_property": ["r²SCAN single point with independent-particle optics (10 atoms, 256 k-points, 128-point k-mesh for the optics, 169 bands, k·p interpolation between the k-points): 2.1 min on 4 vCPUs (AMD EPYC)."]}}